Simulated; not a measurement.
{"formula": "Ba2CaO2I2", "space_group": "I4/mmm", "property": "spin–orbit splittings at the band edges", "method": {"name": "r²SCAN with spin–orbit coupling", "program": "dft", "known_error": "In our tests on 11 semiconductors with no atom heavier than tellurium, r²SCAN's split-off energies were typically 5% under the measured ones (in Carrier and Wei, arXiv:cond-mat/0403409), while its gaps are usually too narrow, and its spin splittings have had only one test against measurement (Sakano et al., arXiv:1205.3005)."}, "notes": ["The bands, and so the gap, were made self-consistent with spin–orbit coupling, with no atom moved.", "The crystal has an inversion, which with time reversal keeps every level twofold, so no band's spins are split.", "Coordinates of k are in the reciprocal axes of the conventional cell.", "The remaining notes are on the crystal's structure and ground state.", "The gap in r²SCAN+rVV10 is typically 20 to 30% too narrow, by our tests."], "caution": "The crystal's structure or ground state is in some doubt; see the notes after the results.", "values": {"r²SCAN_gap_without_the_coupling_eV": 3.58, "r²SCAN_gap_with_the_coupling_eV": 3.52, "valence_top_at": "Γ", "conduction_bottom_at": "zone-boundary point k = (0, 0, 1)", "valence_spin_splitting_meV": 0, "valence_spin_splitting_coefficient_α_eV_Å": 0, "conduction_spin_splitting_meV": 0, "conduction_spin_splitting_coefficient_α_eV_Å": 0}, "structure": {"cell": {"a": 4.561, "c": 18.028}, "sites": [["Ba", "4e", 0, 0, 0.4061], ["Ca", "2a", 0, 0, 0], ["O", "4c", 0, 0.5, 0], ["I", "4e", 0, 0, 0.1799]], "relaxed_in": "r²SCAN+rVV10", "starting_structure": "a calculated one from the Alexandria database"}, "ground_state": {"method": "r²SCAN+rVV10", "program": "dft", "energy_above_hull_meV_per_atom": 70, "magnetic_order": "none"}, "notes_on_the_results": {"notes": ["Without the coupling, neither edge is a threefold level that lies clear of the other bands, so no split-off energy is given.", "The remaining notes are on the crystal's structure and ground state.", "The crystal's strongest bonds, judged by their lengths, formed layers before its relaxation, and now form a three-dimensional network."]}, "run_times": {"this_property": ["r²SCAN single point, 2 runs (7 atoms): 8 s (75 k-points) and 11 s (243 k-points) on 4 vCPUs (Intel Xeon).", "r²SCAN single point with band energies, 2 runs (7 atoms, 75 k-points): 6 s (bands at 6 k-points) and 10 s (bands at 55 k-points) on 4 vCPUs (Intel Xeon).", "r²SCAN+SOC single point with band energies (7 atoms, 75 k-points, with a search for the band edges over many further k-points): 7 s on 16 vCPUs (Intel Xeon).", "Together these used 4.2 vCPU-minutes."]}}